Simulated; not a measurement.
{"formula": "Cd2GeSiP4", "space_group": "I-4", "property": "point defect", "of": {"defect": "Cd vacancy", "site": ["Cd", "2c", 0, 0.5, 0.25]}, "method": {"name": "DD-RSH-CAM supercell at one k-point, with the atoms held where r²SCAN left them after a search in PBEsol, and corrected for its size", "program": "VASP 6.6.1, with our DFT code for the band gap and the permittivities, and pydefect 0.10.1 for the correction", "known_error": "This sort of defect wasn't checked systematically, but donors' levels deeper than 0.1 eV were 0.4 eV from measured ones on average, and anion vacancies' 0.2 eV."}, "notes": ["The remaining notes are on the crystal's structure and ground state.", "The gap in r²SCAN is typically 20 to 30% too narrow, by our tests."], "caution": "Some of these results are doubtful; see the notes after them.", "values": {"host_band_gap_eV": 2.09, "stable_charges": [4, 2, -1, -2], "further_charges_may_be_stable": true, "transition_levels": [{"charges": "+4/+2", "above_valence_band_eV": 0.12, "below_conduction_band_eV": 1.97}, {"charges": "+2/-1", "above_valence_band_eV": 0.39, "below_conduction_band_eV": 1.7}, {"charges": "-1/-2", "above_valence_band_eV": 0.6, "below_conduction_band_eV": 1.49}]}, "structure": {"cell": {"a": 5.728, "c": 10.65}, "sites": [["Cd", "2a", 0, 0, 0], ["Cd", "2c", 0, 0.5, 0.25], ["Ge", "2b", 0, 0, 0.5], ["Si", "2d", 0, 0.5, 0.75], ["P", "8g", 0.2101, 0.2561, 0.628]], "relaxed_in": "r²SCAN", "starting_structure": "a calculated one from the Open Quantum Materials Database"}, "ground_state": {"method": "r²SCAN", "program": "our DFT code", "energy_above_hull_meV_per_atom": 0, "magnetic_order": "none"}, "notes_on_the_results": {"notes": ["Charges from +4 to −2 were calculated, in a supercell of 48 atoms whose images lie 10.5 Å apart. There, at one mean-value k-point, away from Γ, VASP relaxed 32 defect structures with PBEsol, and then, with r²SCAN, the best at each charge that the defect held. A relaxation stops, often at its first step in the second functional, once it is predicted to gain under 4 meV more in the first or 8 meV in the second, and that gain is counted. One that runs out of steps may have up to 50 meV left. The size correction (after Kumagai and Oba) uses a static permittivity of 12.5 to 12.8 by axis. Of two sites it is on the one that is lowest at a charge of −2, by 0.06 eV in PBEsol. Its other charges were started only there, and on another site its levels may differ.", "VASP then ran DD-RSH-CAM on seven of the defect's structures and on the perfect cell, with the atoms held. Those are the states that were stable in r²SCAN or might become so, and the hybrid hasn't tested any other charge. The valence-band top is the perfect cell's highest level, moved by r²SCAN's step from its k-point to the true top, and the gap of 2.1 eV is DD-RSH-CAM's by our DFT code. DD-RSH-CAM's share of exact exchange falls from 100% at short range to 10% at long range, which is the inverse of the crystal's electronic permittivity, and is half way between at 0.4 Å.", "As the Fermi level rises through the gap, the defect's charge goes from +4 to +2, then −1, then −2. (+4/+2) lies 0.12 eV above the valence-band top and 1.97 eV below the conduction-band bottom. It takes more than one electron at once, but there the charge +3 lies 0.03 eV higher, so near that a negative U isn't shown. (+2/−1) lies 0.39 eV above the valence-band top and 1.70 eV below the conduction-band bottom. It takes more than one electron at once (negative U), and there the charge +1 lies 0.25 eV higher and 0 lies 0.14 eV higher. (−1/−2) lies 0.60 eV above the valence-band top and 1.49 eV below the conduction-band bottom.", "Counting from the valence-band top, the study from r²SCAN's energies, in HSE06's gap of 2.1 eV, has (+4/+2) at 0.04 eV; (+2/−2) at 0.39 eV. That puts (+4/+2) 2.04 eV and (+2/−2) 1.69 eV below HSE06's conduction-band bottom.", "At a charge of −2, its 4 nearest P (at first 2.57 Å away) move about 0.2 Å inwards. At a charge of −1, with one unpaired electron and 53% of the atoms' spin on two P, its 4 nearest P (at first 2.57 Å away) move about 0.2 Å inwards. At a charge of +2, one P atom nearby moves 2.6 Å, into the empty site, and then has 3 P at 2.25 to 2.38 Å. At a charge of +4, one P atom nearby moves 2.6 Å, into the empty site, and then has 3 P at 2.24 to 2.37 Å.", "At a charge of −1 a carrier has a wide orbital, which in so small a cell gains up to 0.18 eV too much by exchange with itself, so it may be bound that much less.", "At a charge of 0 or above, the vacancy's holes can bond the anions around it in many ways. So further starting structures brought those anions together, or moved one towards the empty site. The most promising new structures, if any, were also relaxed in r²SCAN, and count where it finds them clearly lower. A still lower one isn't ruled out. That near the valence-band top, and at so high a charge, (+4/+2) may not lie in the gap at all, given the error of the correction for the cell's size.", "At a charge of +2 and +4 it has in effect become P on Cd's site beside a vacancy of P. No barrier to that change was calculated, so a plain vacancy may persist, with other levels. Only the nearest neighbours are listed, so longer bonds may be left out.", "The study in r²SCAN has these doubts, which the hybrid hasn't tested. With the Fermi level at the valence-band top, Ge on Cd's site and a distant vacancy of Ge together cost 1.4 eV less, so there this vacancy may turn into such a pair."]}, "run_times": {"this_property": ["Our DFT code, r²SCAN DFPT permittivity and Born charges with their ground state (8 atoms, 5×5×5 k-mesh, further k-points of its own for the field's response): 2.2 min on 4 vCPUs (Intel Xeon Platinum 8488C).", "Our DFT code, RPA@r²SCAN dielectric matrix at one q-point with its ground state (8 atoms, 4 k-points, 729 empty bands, 150 eV screening cutoff): 15 s on 16 vCPUs (AMD EPYC).", "Our DFT code, DD-RSH-CAM single point (8 atoms, 4×4×4 k-mesh): 51 s on 16 vCPUs (AMD EPYC).", "Our DFT code, DD-RSH-CAM's screened stand-in single point with band energies (8 atoms, 4×4×4 k-mesh, bands at 1 k-point): 60 s on 16 vCPUs (AMD EPYC).", "Our DFT code, r²SCAN single point (8 atoms, 4×4×4 k-mesh): 10 s on 4 vCPUs (AMD EPYC).", "Our DFT code, HSE06 single point with band energies (8 atoms, 4×4×4 k-mesh, bands at 1 k-point): 28 s on 16 vCPUs (AMD EPYC).", "Our DFT code, r²SCAN single point with band energies (8 atoms, 5×5×5 k-mesh, bands at 4 k-points): 7 s on 4 vCPUs (AMD EPYC).", "Our DFT code, r²SCAN DFPT Γ-point phonons, permittivity and Born charges with their ground state (8 atoms, 5×5×5 k-mesh, further k-points of its own for the field's response): 30 s on 16 vCPUs (AMD EPYC).", "pydefect, finite-size charge corrections, 40 runs: 2 to 3 s each on 4 vCPUs, summing to 86 s.", "Its runs, timed or not, include those on the perfect crystal, and the semilocal search for the defect's structures."]}}